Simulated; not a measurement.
{"formula": "C2HN3", "space_group": "Cmc2_1", "property": "Bader charges", "method": {"name": "r²SCAN, with Bader's analysis of the density", "program": "our DFT code", "known_error": "In our tests on over 100 crystals, our DFT code's and VASP's mean charges of an element differed by 0.01 e in the median, and by about 0.3 e at most, in perchlorates, where our DFT code's match a calculation with all the electrons."}, "notes": ["Sites are numbered by element in the order of the structure's list, and are given only where an element's atoms differ by 0.05 e or more.", "A Bader charge is not an oxidation state: in a salt it's usually smaller, and in an alloy it also counts how the atoms share the space.", "Our own script averages the atoms' charges, and gives any maximum of the density on a bond between two like atoms of a non-metal or metalloid to those atoms.", "The remaining notes are on the crystal's structure and ground state.", "The gap in r²SCAN is typically 20 to 30% too narrow, by our tests."], "caution": "The crystal's structure or ground state is in some doubt; see the notes after the results.", "structure": {"cell": {"a": 7.628, "b": 4.489, "c": 4.035}, "sites": [["C", "8b", 0.171, 0.1595, 0], ["H", "4a", 0, 0.3872, 0.2992], ["N", "4a", 0, 0.2814, 0.0748], ["N", "8b", 0.1983, 0.1355, 0.6423]], "relaxed_in": "r²SCAN", "starting_structure": "a calculated one from the Open Quantum Materials Database"}, "values": {"mean_charges_e": {"C": 1.41, "H": 0.48, "N": -1.1}, "charges_of_unlike_sites_e": {"N1": -1.15, "N2": -1.08}, "mean_basin_volumes_Å3": {"C": 3.4, "H": 1.7, "N": 8.7}}, "ground_state": {"method": "r²SCAN", "program": "our DFT code", "energy_above_hull_meV_per_atom": 336, "magnetic_order": "none"}, "notes_on_the_results": {"notes": ["The remaining notes are on the crystal's structure and ground state.", "Another structure of this formula, one from the Materials Project in space group P-1, whose strongest bonds, judged by their lengths, form chains, lies 261 meV per atom below the crystal."]}, "run_times": {"this_property": ["Our DFT code, r²SCAN single point with Bader charges (12 atoms, 576 k-points): 15 s on 4 vCPUs (AMD EPYC)."]}}